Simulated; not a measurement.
{"formula": "Co3IrPt4", "space_group": "Pmma", "property": "plasma frequency and Fermi velocity", "method": {"name": "r²SCAN", "program": "The DFT code and BoltzTraP2 26.3.1", "known_error": "In our tests on 28 metals, its plasma frequencies missed the measured ones by 13% in the median and were mostly too high, most of all in the magnets Fe and FeSn, at 1.7 and 2.6 times the measured."}, "notes": ["BoltzTraP2 interpolated the bands from 1086 irreducible k-points. The sums over the Fermi surface are at 300 K, without spin–orbit coupling. The plasma frequency is Drude's, unscreened. All electrons are taken to have one mean free path λ, which isn't calculated. Correlations that make electrons heavier are left out.", "These are the figures of the magnetic order that is given, and can change much with that order.", "The remaining notes are on the crystal's structure and ground state.", "r²SCAN puts the magnetic metals Cr, Fe and Co too low in energy beside many of their compounds, so one that has been made can seem unstable, most of all where that element is among its competing phases.", "r²SCAN can give a metal moments that are too large, or that the real one lacks, and can choose the wrong order."], "values": {"plasma_frequency_eV": 3.68, "rms_fermi_velocity_1e5_m_per_s": 3.01, "resistivity_times_mean_free_path_1e-16_ohm_m2": 12.8, "lowest_plasma_frequency_eV": 2.65, "highest_plasma_frequency_eV": 4.71, "resistivity_times_mean_free_path_along_best_axis_1e-16_ohm_m2": 8.73, "resistivity_times_mean_free_path_along_worst_axis_1e-16_ohm_m2": 21.2, "spin_polarisation_of_current_percent": 15}, "structure": {"cell": {"a": 8.809, "b": 5.357, "c": 4.695}, "sites": [["Co", "2a", 0, 0, 0], ["Co", "2e", 0.25, 0, 0.3282], ["Co", "2f", 0.25, 0.5, 0.3206], ["Ir", "2b", 0, 0.5, 0], ["Pt", "4h", 0, 0.2472, 0.5], ["Pt", "4k", 0.25, 0.2502, 0.8348]], "relaxed_in": "r²SCAN", "starting_structure": "a calculated one from the Alexandria database"}, "ground_state": {"method": "r²SCAN", "program": "dft", "energy_above_hull_meV_per_atom": 57, "magnetic_order": "ferromagnetic"}, "notes_on_the_results": {"notes": ["The plasma frequency is 4.71 eV along b, 3.38 along c and 2.65 along a, with a root mean square of 3.68.", "The resistivity times λ is 8.73 × 10⁻¹⁶ Ω m² along b, 13.8 along c and 21.2 along a, with a harmonic mean of 12.8.", "The mean plasma frequency is 2.79 eV for the majority spin and 2.41 eV for the minority spin, which add in squares. In these sums the two spins have 0.25 and 0.54 states per eV and atom, with root-mean-square velocities of 4.05 and 2.38 × 10⁵ m/s. With one relaxation time, the current's spin polarisation is 15%, in favour of the majority spin."]}, "run_times": {"this_property": ["r²SCAN single point with band energies, 15 runs (16 atoms, 392 k-points, spin-polarised): from 66 s (bands at 217 k-points) to 2.3 min (bands at 160 k-points) on 16 vCPUs, summing to 24 min.", "BoltzTraP2, band interpolation and Boltzmann transport, 4 runs (16 atoms): from 7 s (30 bands, 72 irreducible k-points) to 18 s (31 bands, 1,086 irreducible k-points) on 4 vCPUs (AMD EPYC), summing to 43 s.", "Together these used 6.5 vCPU-hours."]}}